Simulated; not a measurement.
{"material": "amorphous LaAlO₃", "defect": "Sn in place of Al", "method": "These results are calculated by density functional theory, in the hybrid HSE06 unless a key names another functional. The film is modelled by 6 periodic cells, with no surface, which were chosen from 8 for a low energy and a wide gap. First the learned potential PET-MAD-S 1.6 quenched them from the melt at about 60 K/ps, with springs to keep hot anions from pairing. r²SCAN then aged each by keeping whichever of over 100 local disturbances lowered it, and r²SCAN+rVV10 relaxed it to zero stress. Plain r²SCAN then relaxed its atoms once more. Each site is a random Al atom of a cell. The film only relaxes about the defect, and isn't melted or annealed with it, so an impurity that was there during growth may be bonded otherwise. Our plane-wave PAW DFT code relaxed each charge at fixed volume and spin, first in r²SCAN (500 eV) from distorted starts and from the neighbouring charges' structures, and then in HSE06 (450 eV) from the best of those, at the k-point (¼, ¼, ¼), with Γ too for the band edges. Spin–orbit coupling and zero-point motion are left out. Charged cells have Kumagai and Oba's correction, and vertical levels that of Gake et al., both in our own code, with the film's dielectric constants from perturbation theory in r²SCAN, at Γ in one to three of its cells.", "known_error": "In our tests, mostly on vacancies, H and main-group guests in oxides and nitrides, a site's thermodynamic level in HSE06 moved by 0.05 eV in VASP at the same structures (root mean square), by 0.2 in a cell four times as large, and by 0.2 with 60% more starts, which moved a mean of six sites by 0.1. Most hardly moved, and a few by 1 eV or more. Those starts moved HSE06's vertical levels by 0.4 eV, and formation energies in both HSE06 and r²SCAN by 0.2, apart from two sites in Si₃N₄. Where we compared them, HSE06's gaps of such cells lay from about 1.5 eV under measured ones (SiO₂ and AlN) to about 1 over (Nb₂O₅), so whether a level near an edge is in a real film's gap isn't settled.", "check_against_measurements": "In HSE06, eleven vertical levels in amorphous oxides were 0.9 eV from measured absorption, photoemission and detrapping energies (root mean square), which misses our bar of 0.6, though an absorption also has the attraction that these leave out. The error in a change was 1.2 eV, against 2.1 for predicting none. HSE06's thermodynamic levels in two silicate glasses failed against redox potentials in melts: under 80% of pairs were in order, and changes were worse than predicting none. A melt compensates each charge and these cells don't, and the errors follow the defect's charge, by about 1 eV for each unit.", "definitions": "A level is the Fermi level at which two relaxed charges are equal in energy, whatever barrier lies between them. A vertical level keeps the atoms of its first charge, and has no attraction between electron and hole. Each method's edges are its own highest filled and lowest empty levels of the same cell with nothing added. They can be tail states, and they and the film's own traps can lie on the miscoordinated atoms that a fast quench leaves. U is the level at which a charge gains an electron less that at which it loses one. It is given only at sites where every carrier is on or beside the defect, and the spin on the Sn changes in both steps with no bond between anions made or broken, so its mean needn't be the difference of the mean levels. A carrier counts as spread if under about half of it lies in a sphere of 15 atoms' volume. So small a cell can't hold a shallow, hydrogen-like state. A state with no unpaired electron is spin-restricted. Each method has its own state of each charge, which is the lowest that it found, except that one with a spread carrier has to be 0.7 eV lower to count, and one with a carrier trapped elsewhere 0.5 eV. Charges that weren't tried can be lower, as the film itself can trap further carriers. A bond is any contact within 0.45 Å of the covalent radii's sum that no third atom bridges at over 80°. Formation energies have the Fermi level at the method's own valence edge, and exchange atoms with grey Sn and fcc Al. They leave out what the glass itself gained, where undoing the defect shows a gain. If the Sn held all the change, its formal valence would be the charge plus 3.", "charges_tried": ["+1", "0", "−1"], "sites": 6, "levels": [{"charges": "+1/0", "above_valence_edge_in_hse06_ev": {"mean": 3.42, "standard_deviation": 0.36, "sites": 6}, "below_conduction_edge_in_hse06_ev": {"mean": 1.85, "standard_deviation": 0.35, "sites": 6}, "above_valence_edge_by_site_in_hse06_ev": [3.76, 3.22, 3.6, 3.52, 3.64, 2.78], "above_valence_edge_in_r2scan_ev": {"mean": 2.54, "standard_deviation": 0.33, "sites": 6}}, {"charges": "0/−1", "above_valence_edge_in_hse06_ev": {"mean": 2.55, "standard_deviation": 0.38, "sites": 6}, "below_conduction_edge_in_hse06_ev": {"mean": 2.72, "standard_deviation": 0.39, "sites": 6}, "above_valence_edge_by_site_in_hse06_ev": [3.18, 2.4, 2.74, 2.37, 2.06, 2.54], "above_valence_edge_in_r2scan_ev": {"mean": 1.79, "standard_deviation": 0.36, "sites": 6}}, {"charges": "+1/−1", "above_valence_edge_in_hse06_ev": {"mean": 2.98, "standard_deviation": 0.29, "sites": 6}, "below_conduction_edge_in_hse06_ev": {"mean": 2.28, "standard_deviation": 0.29, "sites": 6}, "above_valence_edge_by_site_in_hse06_ev": [3.47, 2.81, 3.17, 2.95, 2.85, 2.66], "above_valence_edge_in_r2scan_ev": {"mean": 2.17, "standard_deviation": 0.27, "sites": 6}}], "vertical_levels": [{"from_charge": "+1", "to_charge": "0", "above_valence_edge_in_hse06_ev": {"mean": 5.08, "standard_deviation": 0.36, "sites": 5}, "below_conduction_edge_in_hse06_ev": {"mean": 0.2, "standard_deviation": 0.34, "sites": 5}, "above_valence_edge_by_site_in_hse06_ev": [null, 4.97, 5.28, 5.22, 5.41, 4.51], "notes_on_hse06": ["At 1 of the 6 sites there is no value, as a carrier lay away from the defect, the orbital nearest the gap wasn't the defect's, the changed state wasn't found on it, or a calculation failed. The mean leaves such sites out.", "At 1 of the 6 sites it lies within the conduction band."]}, {"from_charge": "0", "to_charge": "+1", "above_valence_edge_in_hse06_ev": {"mean": 1.51, "standard_deviation": 0.3, "sites": 6}, "below_conduction_edge_in_hse06_ev": {"mean": 3.75, "standard_deviation": 0.3, "sites": 6}, "above_valence_edge_by_site_in_hse06_ev": [1.99, 1.23, 1.63, 1.58, 1.49, 1.18]}, {"from_charge": "0", "to_charge": "−1", "above_valence_edge_in_hse06_ev": {"mean": 4.41, "standard_deviation": 0.29, "sites": 6}, "below_conduction_edge_in_hse06_ev": {"mean": 0.86, "standard_deviation": 0.29, "sites": 6}, "above_valence_edge_by_site_in_hse06_ev": [4.81, 4.08, 4.61, 4.46, 4.38, 4.11]}, {"from_charge": "−1", "to_charge": "0", "above_valence_edge_in_hse06_ev": {"mean": 0.86, "standard_deviation": 0.19, "sites": 6}, "below_conduction_edge_in_hse06_ev": {"mean": 4.41, "standard_deviation": 0.13, "sites": 6}, "above_valence_edge_by_site_in_hse06_ev": [0.77, 0.93, 1.13, 0.98, 0.68, 0.65]}], "u_by_charge_in_hse06_ev": {"0": {"mean": -0.87, "standard_deviation": 0.46, "sites": 6}}, "states_in_hse06": [{"charge": "+1", "sites_where_it_is_the_lowest_of_the_charges_tried_somewhere_in_the_gap": 6, "sites_by_unpaired_electrons": {"0": 6}, "bonds_of_the_added_Sn": {"O": {"mean_number": 4.5, "mean_length_angstrom": 1.99}, "La": {"mean_number": 0.2, "mean_length_angstrom": 3.9}}, "formation_energy_in_r2scan_ev": {"mean": 2.96, "standard_deviation": 0.25, "sites": 6}}, {"charge": "0", "sites_by_where_its_carriers_lie": {"on or beside the defect": 6}, "sites_where_it_is_the_lowest_of_the_charges_tried_somewhere_in_the_gap": 0, "sites_by_unpaired_electrons": {"1": 6}, "sites_by_element_with_most_spin": {"Sn": 6}, "spin_on_the_added_Sn_where_the_state_has_unpaired_electrons": {"mean": 0.41, "standard_deviation": 0.02, "sites": 6}, "bonds_of_the_added_Sn": {"O": {"mean_number": 4.0, "mean_length_angstrom": 2.06}, "La": {"mean_number": 0.2, "mean_length_angstrom": 3.6}}, "formation_energy_in_r2scan_ev": {"mean": 5.5, "standard_deviation": 0.32, "sites": 6}}, {"charge": "−1", "sites_by_where_its_carriers_lie": {"on or beside the defect": 6}, "sites_where_it_is_the_lowest_of_the_charges_tried_somewhere_in_the_gap": 6, "sites_by_unpaired_electrons": {"0": 6}, "bonds_of_the_added_Sn": {"O": {"mean_number": 3.2, "mean_length_angstrom": 2.09}, "La": {"mean_number": 0.7, "mean_length_angstrom": 3.48}}, "formation_energy_in_r2scan_ev": {"mean": 7.29, "standard_deviation": 0.52, "sites": 6}}], "film": {"cells": 6, "atoms_in_a_cell": {"Al": 21, "La": 21, "O": 63}, "atoms_of_all_its_cells_by_number_of_bonds_in_r2scan": {"Al": {"4": 109, "5": 17}, "La": {"5": 3, "6": 33, "7": 62, "8": 23, "9": 5}, "O": {"3": 127, "4": 239, "5": 12}}, "density_in_r2scan_rvv10_g_per_cm3": 4.96, "static_dielectric_constant_in_r2scan": 16.1, "electronic_dielectric_constant_in_r2scan": 3.51, "gap_in_hse06_ev": 5.27, "gap_in_r2scan_ev": 4.18, "cells_found_to_trap_one_hole_stably_with_nothing_added_in_hse06": "6 of 6", "level_of_that_hole_above_valence_edge_in_hse06_ev": {"mean": 0.91, "standard_deviation": 0.12, "sites": 6}, "cells_found_to_trap_one_electron_stably_with_nothing_added_in_hse06": "6 of 6", "level_of_that_electron_above_valence_edge_in_hse06_ev": {"mean": 4.81, "standard_deviation": 0.15, "sites": 6}}, "run_times": ["a batch of r²SCAN relaxations in our DFT code, 84 runs (105 atoms): 17 to 913 s each on 16 vCPUs (AMD EPYC).", "a batch of r²SCAN single points in our DFT code, 6 runs (105 atoms): 11 to 14 s each on 16 vCPUs (AMD EPYC).", "a batch of HSE06 relaxations in our DFT code, 31 runs (105 atoms): 66 to 814 s each on 16 vCPUs (AMD EPYC, Intel Xeon).", "a batch of HSE06 single points in our DFT code, 12 runs (105 atoms): 31 to 724 s each on 16 vCPUs (AMD EPYC)."]}